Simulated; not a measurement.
{"series": "Films of LaCu5 (space group P6/mmm) with diffuse faces", "what_changes": "the face and the current's direction", "about": "These values are gathered from the members' own records, and the series may have further members that aren't given here. A pair of members is compared in the methods that have both. The methods disagree on it if two put it in opposite orders, each by more than any stated margin, and it's otherwise too close to tell if one is within that margin. Signs are counted likewise. A percentage is null where the mean size is within the margin. Agreement between methods doesn't show that they're right.", "quantities": [{"quantity": "the resistivity at 10 nm and 295 K, in µΩ cm", "methods_and_checks": ["Plane-wave PAW DFT, on perfect crystals, each at its functional's own 0 K lattice. Each film or square line is a flawless single crystal at 295 K, with the bulk's bands, and with walls that are assumed to scatter every electron diffusely. Grain boundaries, liners, surface states and confinement are left out, so the narrowest widths only show that model's limit. It's solved in the relaxation-time approximation, in which each state takes the transport time of the nearest patch of the Fermi surface in the bulk's full Boltzmann solution for scattering by phonons. A mean is over 192 evenly spread orientations, as for long grains in series. This model passed its lab check on elemental metals' films. With diffuse faces the main method differed from 16 measured rises in resistivity of thin single-crystal films, of 6 elemental metals and nearly all from one laboratory, by 39% on average (12 too low), where our limit for passing is 50%, and gave about half of the one magnet's. It differed from 12 less certain values by a factor of 1.5 on average. An earlier study of this model missed a stricter limit on more films. Lines are unchecked. No compound has a firm check. The indices count a conventional cell whose a, b and c are 5.15, 5.15 and 4.05 Å. In r²SCAN, PBEsol and r²SCAN with spin–orbit coupling the program warned that its phonons hadn't converged with their meshes."], "members": [{"member": "(0001), with the current along [11-20]", "r²SCAN": 39.3, "PBEsol": 36.9, "RPBE": 41.7, "r²SCAN with spin–orbit coupling": 41.1}, {"member": "(0001), with the current at right angles to [11-20]", "r²SCAN": 39.3, "PBEsol": 36.9, "RPBE": 41.7, "r²SCAN with spin–orbit coupling": 41.1}, {"member": "(10-10), with the current along [0001]", "r²SCAN": 16.6, "PBEsol": 16.0, "RPBE": 15.9, "r²SCAN with spin–orbit coupling": 17.1}, {"member": "(10-10), with the current at right angles to [0001]", "r²SCAN": 40.0, "PBEsol": 37.5, "RPBE": 41.6, "r²SCAN with spin–orbit coupling": 41.7}, {"member": "(11-20), with the current along [0001]", "r²SCAN": 16.6, "PBEsol": 16.1, "RPBE": 16.0, "r²SCAN with spin–orbit coupling": 17.2}, {"member": "(11-20), with the current at right angles to [0001]", "r²SCAN": 40.9, "PBEsol": 38.3, "RPBE": 42.7, "r²SCAN with spin–orbit coupling": 42.6}, {"member": "(10-11), with the current along [-12-10]", "r²SCAN": 40.8, "PBEsol": 38.3, "RPBE": 42.9, "r²SCAN with spin–orbit coupling": 42.5}, {"member": "(10-11), with the current at right angles to [-12-10]", "r²SCAN": 32.6, "PBEsol": 30.7, "RPBE": 33.3, "r²SCAN with spin–orbit coupling": 33.8}], "agreement": {"margin": 0.3, "all methods": {"on_each_member's_sign": {"agree": 8, "disagree": 0}, "on_each_pair's_order": {"agree": 23, "disagree": 0, "too_close_to_tell": 5}}, "PBEsol against r²SCAN": {"on_each_member's_sign": {"agree": 8, "disagree": 0}, "on_each_pair's_order": {"agree": 25, "disagree": 0, "too_close_to_tell": 3}, "mean_difference": -1.93, "mean_absolute_difference_as_percent_of_the_mean_size": 5.8, "mean_absolute_difference_in_changes_between_members_as_percent_of_their_mean_size": 8.3}, "RPBE against r²SCAN": {"on_each_member's_sign": {"agree": 8, "disagree": 0}, "on_each_pair's_order": {"agree": 23, "disagree": 0, "too_close_to_tell": 5}, "mean_difference": 1.21, "mean_absolute_difference_as_percent_of_the_mean_size": 4.6, "mean_absolute_difference_in_changes_between_members_as_percent_of_their_mean_size": 13.1}, "r²SCAN with spin–orbit coupling against r²SCAN": {"on_each_member's_sign": {"agree": 8, "disagree": 0}, "on_each_pair's_order": {"agree": 25, "disagree": 0, "too_close_to_tell": 3}, "mean_difference": 1.38, "mean_absolute_difference_as_percent_of_the_mean_size": 4.1, "mean_absolute_difference_in_changes_between_members_as_percent_of_their_mean_size": 5.3}}}]}